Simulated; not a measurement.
{"formula": "SrCaMgBi2", "space_group": "Cmc2_1", "property": "refractive index and optical absorption", "method": {"name": "r²SCAN+rVV10 by independent particles, moved to HSE06's gap, without excitons, local fields, phonons or spin–orbit coupling", "program": "dft", "known_error": "In our test on PbTe, whose gap spin–orbit coupling nearly closes, this method falsely made it a solar cell of 28% efficiency."}, "notes": ["If p, d or f levels of Bi form a band edge, spin–orbit coupling mixes them, which can brighten a weak or forbidden transition, though not one that parity forbids, and can shrink the spread between polarisations.", "The onsets share the error of HSE06's gap. In our tests on 56 compounds of Tl, Pb or Bi, HSE06 without spin–orbit coupling missed the measured gap by 0.5 eV on average, and was usually too wide.", "Coordinates of k are in the reciprocal axes of the conventional cell.", "The remaining notes are on the crystal's structure and ground state.", "The ground state's two gaps alone don't show whether spin–orbit coupling has inverted the bands.", "Without spin–orbit coupling, the gap in r²SCAN+rVV10 of a compound of Pb, Bi or Po can be far wider than the real one, as it is in PbTe and Bi₂Te₃.", "With spin–orbit coupling a gap in r²SCAN+rVV10 is usually too narrow, unless the bands are inverted, so it needn't be nearer the real one than the gap without."], "caution": "Some of these results are doubtful; see the notes after them.", "values": {"refractive_index_at_long_wavelengths": 3.33, "electronic_permittivity": 11.1, "refractive_index_at_589_nm": 4.43, "refractive_index_at_589_nm_by_polarisation": {"along a": 4.55, "along b": 4.61, "along c": 4.14}, "birefringence_at_long_wavelengths": 0.04, "birefringence_at_589_nm": 0.466, "abbe_number": null, "onset_of_direct_absorption_at_1_per_μm_eV": 1.12, "onset_above_band_gap_eV": 0.48, "onset_of_direct_absorption_at_10_per_μm_eV": 2.03, "direct_absorption_at_589_nm_per_μm": 13, "efficiency_of_an_ideal_solar_cell_0.5_μm_thick_by_direct_absorption_percent": 14.9}, "structure": {"cell": {"a": 4.798, "b": 18.331, "c": 7.412}, "sites": [["Sr", "4a", 0, 0.1978, 0], ["Ca", "4a", 0, 0.02, 0.2968], ["Mg", "4a", 0, 0.4035, 0.1245], ["Bi", "4a", 0, 0.1715, 0.5179], ["Bi", "4a", 0, 0.4371, 0.517]], "relaxed_in": "r²SCAN+rVV10", "starting_structure": "a guess, made by putting other elements into another crystal's structure, and relaxing or resizing it with learned potentials"}, "ground_state": {"method": "r²SCAN+rVV10", "program": "dft", "energy_above_hull_meV_per_atom": 0, "magnetic_order": "none"}, "notes_on_the_results": {"notes": ["Spin–orbit coupling takes much of HSE06's gap, so this spectrum, which lacks it, may be far from the real one.", "Every transition is moved up by 0.02 eV, which makes the least direct gap 0.87 eV, as in HSE06. The band gap in HSE06 is 0.64 eV, and without phonons nothing is absorbed between the two.", "The transition across r²SCAN+rVV10's least direct gap, at a point near k = (0, 0.4, 0), is weak: its Kane energy 2|p|²/m is 0.20 eV, as a mean over polarisations (0.00 along a, 0.09 along b and 0.52 along c). The first transition at that point whose mean Kane energy is 1 eV or more lies 0.72 eV higher.", "Some polarisation reaches 1 per μm at 0.92 eV, and at 1.37 eV all of them do, a spread of 0.45 eV. By axis, it is first reached at 1.37 eV along a, 1.29 eV along b and 0.92 eV along c.", "Up to 8 eV, the mean ε₂, smoothed, has a peak of 19 at 3.1 eV.", "Light of 589 nm lies above the direct gap, so the index there is the real part of a complex one, which we haven't tested and which can change fast with the wavelength. The mean index rises by 0.4085 from 656 to 486 nm, for an Abbe number of 8.4, which doesn't count, since the crystal absorbs at or near those wavelengths.", "Sunlight (AM1.5G) offers 61.1 mA/cm² above the band gap of 0.64 eV, of which a film 500 nm thick on a mirror, with no reflection at its front, absorbs 45.0 by direct transitions. With only the radiative loss of a perfect absorber with that gap, a film's efficiency would be 14.9%.", "Spin–orbit coupling, which is left out, narrows the least direct gap by 0.46 eV, and may move the onsets by as much. A solar cell's efficiency could be far from this one.", "Spin–orbit coupling may invert these bands, which would make this spectrum's edge false."]}, "run_times": {"this_property": ["HSE06 single point with band energies (10 atoms, 48 k-points, bands at 2 k-points): 42 s on 16 vCPUs (AMD EPYC).", "r²SCAN+rVV10 single point with independent-particle optics, 2 runs (10 atoms, 135 k-points): 51 s (1 k-point for the optics, 37 empty bands) and 12 min (77 empty bands) on 4 vCPUs (AMD EPYC).", "Together these used 61 vCPU-minutes."]}}